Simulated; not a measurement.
{"formula": "BaSrInWO6", "space_group": "C2/c", "property": "refractive index and optical absorption", "method": {"name": "r²SCAN+U by independent particles, moved to HSE06's gap, without excitons, local fields, phonons or spin–orbit coupling", "program": "dft", "known_error": "We have no test on magnets, and in our tests on 54 other crystals with direct gaps over 1.2 eV, it missed the refractive index measured below the gap by 3% on average."}, "notes": ["In a magnet one shift for all transitions is crude, and those within an ion's own shell, which colour many such crystals, are missing. If p, d or f levels of W form a band edge, spin–orbit coupling mixes them, which can brighten a weak or forbidden transition, though not one that parity forbids, and can shrink the spread between polarisations.", "Spin–orbit coupling, which is left out, may change the gap and this spectrum.", "The onsets share the error of HSE06's gap. In our one test on a magnet of a 4d or 5d metal HSE06's gap was about 2 eV wider than the measured one, and in 44 magnetic insulators of 3d metals it missed by 0.7 eV on average.", "Coordinates of k are in the reciprocal axes of the conventional cell.", "The remaining notes are on the crystal's structure and ground state.", "The gap in r²SCAN+U may be too narrow, but a U on Mo or W can also open a gap in a crystal that is really a metal.", "The magnetic orders were compared without spin–orbit coupling, which is strong on W, and can change which is lowest.", "r²SCAN+U can choose the wrong magnetic order, or give one to a crystal that really has none.", "A U can give moments to a compound with one d electron that really has none, as it does the metal SrVO₃, and VO₂, whose ions really pair."], "caution": "Some of these results are doubtful; see the notes after them.", "values": {"refractive_index_at_long_wavelengths": 2.13, "electronic_permittivity": 4.52, "refractive_index_at_589_nm": 2.19, "refractive_index_at_589_nm_by_polarisation": {"at 16° from a": 2.16, "at 16° from c": 2.18, "along b": 2.23}, "birefringence_at_long_wavelengths": 0.061, "birefringence_at_589_nm": 0.064, "abbe_number": null, "onset_of_direct_absorption_at_1_per_μm_eV": 3.02, "onset_above_band_gap_eV": 1.39, "onset_of_direct_absorption_at_10_per_μm_eV": 4.5, "direct_absorption_at_589_nm_per_μm": 0.23, "efficiency_of_an_ideal_solar_cell_0.5_μm_thick_by_direct_absorption_percent": 7.8}, "structure": {"cell": {"a": 8.242, "b": 8.125, "c": 8.25, "beta": 90.02}, "sites": [["Ba", "4e", 0, 0.5062, 0.25], ["Sr", "4e", 0, 0.0084, 0.25], ["In", "4c", 0.25, 0.25, 0], ["W", "4d", 0.25, 0.25, 0.5], ["O", "8f", 0.008, 0.2249, 0.5339], ["O", "8f", 0.2151, 0.2422, 0.2578], ["O", "8f", 0.2324, 0.4841, 0.4989]], "relaxed_in": "r²SCAN+U (U = 3 eV on W)", "starting_structure": "a calculated one from the Alexandria database"}, "ground_state": {"method": "r²SCAN+U", "program": "dft", "energy_above_hull_meV_per_atom": 41, "magnetic_order": "antiferromagnetic"}, "notes_on_the_results": {"notes": ["Every transition is moved up by 0.05 eV, which makes the least direct gap 1.65 eV, as in HSE06. That is also its band gap, to within 0.02 eV.", "The transition across r²SCAN+U's least direct gap, at the zone-boundary point k = (0, 0, 0.5), is forbidden or nearly so: its Kane energy 2|p|²/m is under 0.01 eV. No transition at that point up to 3.0 eV higher has a mean Kane energy of 1 eV.", "Direct absorption that is under 1 per μm, but can still matter in a thick piece, begins at the least direct gap of 1.65 eV.", "Some polarisation reaches 1 per μm at 2.47 eV, but from 2.68 to 3.00 eV none does, and only at 4.17 eV do they all. The first polarisation lies at 21° from c and the last at 11° from c, 32° apart. In between, the strongest absorption falls back to 0.17 per μm, at 2.84 eV.", "Up to 9 eV, the mean ε₂, smoothed by 0.1 eV, has peaks of 0.38 at 3.6 eV and 4.9 at 6.1 eV.", "Light of 589 nm lies above the direct gap, so the index there is the real part of a complex one, which we haven't tested and which can change fast with the wavelength. The mean index rises by 0.0328 from 656 to 486 nm, for an Abbe number of 36.4, which doesn't count, since the crystal absorbs at or near those wavelengths.", "Sunlight (AM1.5G) offers 24.5 mA/cm² above the band gap of 1.63 eV, of which a film 500 nm thick on a mirror, with no reflection at its front, absorbs 6.5. With only the radiative loss of a perfect absorber with that gap, a film's efficiency would be 7.8%.", "A weaker band lies below the main absorption, and the onset at 1 per μm may be either's.", "HSE06 can hold up moments and open a false gap in a compound of a 4d or 5d metal that is really a metal, as many ruthenates and molybdates are.", "The remaining notes are on the crystal's structure and ground state.", "The crystal's relaxation began in space group P-1 with 20 atoms in the primitive cell, and ended within 0.03 Å of the higher symmetry of space group C2/c."]}, "run_times": {"this_property": ["HSE06 single point with band energies, 2 runs (20 atoms, 24 k-points, bands at 4 k-points, spin-polarised): 48 s to 2.6 min each on 16 vCPUs.", "PBEsol+U single point, 2 runs (20 atoms, 8 k-points, spin-polarised): 7 to 11 s each on 4 vCPUs (AMD EPYC).", "PBEsol+U search for the lowest filling of the orbitals (20 atoms, 8 k-points, spin-polarised, light settings): 41 s on 4 vCPUs (AMD EPYC).", "r²SCAN+U single point with independent-particle optics (20 atoms, 150 k-points, 75-point k-mesh for the optics, 173 bands, k·p interpolation between the k-points, spin-polarised): 72 s on 16 vCPUs (AMD EPYC).", "r²SCAN+U single point with independent-particle optics (20 atoms, 150 k-points, 1 k-point for the optics, 59 empty bands, spin-polarised): 1.7 min on 16 vCPUs (Intel Xeon).", "Together these used 1.7 vCPU-hours."]}}